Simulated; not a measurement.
{"formula": "Gd2SiCl2", "space_group": "P-3m1", "property": "band gap", "method": {"name": "HSE06, without phonons or spin–orbit coupling", "program": "dft", "known_error": "In our tests on 27 semiconductors to which it gave under 1 eV, HSE06 missed the measured gap by 0.2 eV on average."}, "notes": ["Whether the gap is direct is judged in the zone of the magnetic cell, which is twice as large as the crystal's primitive cell and folds its bands.", "HSE06 with spin–orbit coupling isn't set up here for magnets.", "The remaining notes are on the crystal's structure and ground state.", "r²SCAN+rVV10 can choose the wrong magnetic order, or give one to a crystal that really has none."], "structure": {"cell": {"a": 4.102, "c": 9.154}, "sites": [["Gd", "2d", "1/3", "2/3", 0.1788], ["Si", "1a", 0, 0, 0], ["Cl", "2d", "1/3", "2/3", 0.6517]], "relaxed_in": "r²SCAN+rVV10", "starting_structure": "a calculated one from the Open Quantum Materials Database"}, "values": {"band_gap_eV": 0.31, "gap_type": "indirect, but nearly direct", "least_direct_gap_eV": 0.32, "band_gap_with_spin_orbit_eV": null}, "ground_state": {"method": "r²SCAN+rVV10", "program": "dft", "energy_above_hull_meV_per_atom": 10, "band_gap_eV": 0.14, "magnetic_order": "antiferromagnetic"}, "run_times": {"this_property": ["HSE06 single point with band energies, 4 runs (10 atoms, 45 k-points, bands at 9 k-points, spin-polarised): 70 s to 2.2 min each on 16 vCPUs (Intel Xeon), summing to 6.5 min.", "PBEsol+U single point, 2 runs (10 atoms, 8 k-points, spin-polarised): 4 to 13 s each on 4 vCPUs.", "PBEsol+U search for the lowest filling of the orbitals (10 atoms, 8 k-points, spin-polarised, light settings): 36 s on 4 vCPUs (Intel Xeon).", "Together these used 1.8 vCPU-hours."]}}